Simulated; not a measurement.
{"formula": "Sc3GaN", "space_group": "Cmcm", "property": "magnetic moments under pressure", "method": {"name": "r²SCAN, from cells of slightly less and more volume with the shape and atoms relaxed, at 0 K", "program": "dft", "known_error": "In our tests of r²SCAN on three strongly magnetic metals, the net moment's fall with pressure was within 12% of the measured one in two of them, but three times too small in YFe₂, and in 29 crystals whose d ln m/d ln V was 1 or more, another meta-GGA found no magnetic order in half, and typically differed by a factor of two in the rest."}, "caution": "The crystal's structure or ground state is in some doubt; see the notes after the results.", "structure": {"cell": {"a": 3.313, "b": 11.6, "c": 8.815}, "sites": [["Sc", "4c", 0, 0.0427, 0.25], ["Sc", "8f", 0, 0.3752, 0.0438], ["Ga", "4c", 0, 0.7449, 0.25], ["N", "4a", 0, 0, 0]], "relaxed_in": "r²SCAN", "starting_structure": "a calculated one from the Alexandria database"}, "values": {"log_moment_slope_with_log_volume": -0.27, "hydrostatic_bulk_modulus_GPa": 107}, "ground_state": {"method": "r²SCAN", "program": "dft", "energy_above_hull_meV_per_atom": 87, "magnetic_order": "antiferromagnetic"}, "notes_on_the_results": {"notes": ["With 2% less and more volume (steps of 0.02 in ln V), and the shape and atoms relaxed, in the same magnetic order, the pressure changes by +2.23 and −2.06 GPa, which is a bulk modulus of 107 GPa. Each 1% of volume changes a by 0.32%, b by 0.39% and c by 0.29%.", "The integral of the spin density's size, which is 0.14 μB per atom, changes by +0.38% when squeezed and by −0.70% when stretched, so d ln m/d ln V is −0.27.", "The remaining notes are on the crystal's structure and ground state.", "The crystal lies 87 meV per atom above another structure of this formula, one built by analogy with a form of Sc₃InN, in space group Pm-3m.", "Only some starts reach its moments, and DFT often gives such a metal moments that the real one lacks, so this one's may not be real."]}, "run_times": {"this_property": ["r²SCAN relaxation in a fixed cell, 6 runs (20 atoms, 240 k-points, spin-polarised): from 37 s (1 step) to 72 s (4 steps) on 16 vCPUs (AMD EPYC), summing to 4.7 min."]}}